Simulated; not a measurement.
{"title": "Next cycle's ligand exchange, on α-cristobalite SiO₂(101) with 4.9 single silanols per nm²: first BCl₃ binds at O–H and loses Cl as HCl; then H₂O replaces the grafted group's Cl with OH, releasing HCl (twice); and in this step Sn(NMe₂)₄ binds at the grafted group's O–H and loses NMe₂ as HNMe₂", "sort": "next cycle's ligand exchange", "process": "Steps of this sort occur in a precursor's half-cycle of atomic layer deposition. These molecules and this surface are one of many combinations that were calculated for comparison, and need not be a working process.", "equation": "B–O–H* + Sn(NMe₂)₄ → B–O–Sn(NMe₂)₃* + HNMe₂", "notation": "A star marks what is bound to the surface. The atoms before a grafted atom count the surface's hydrogens that its ligands have taken, and it may be bonded to more. NMe₂ is dimethylamido.", "surface": "α-cristobalite SiO₂(101) with 4.9 single silanols per nm², carrying the product of O–H* + BCl₃ → O–BCl₂* + HCl, and then of O–BCl₂* + H₂O → O–BCl(OH)* + HCl, and then of O–BCl(OH)* + H₂O → O–B(OH)₂* + HCl. Its B atom is bonded to one O of the face's own", "molecules": ["BCl₃, boron trichloride", "H₂O, water", "Sn(NMe₂)₄, tetrakis(dimethylamido)tin (TDMASn)", "HNMe₂, dimethylamine"], "series": [{"series": "on α-cristobalite SiO₂(101) with 4.9 single silanols per nm²: first BCl₃ binds at O–H and loses Cl as HCl; then H₂O replaces the grafted group's Cl with OH, releasing HCl (twice); and in this step M(NMe₂)₄ binds at the grafted group's O–H and loses NMe₂ as HNMe₂", "what_changes": "the central atom M", "here": "Sn"}, {"series": "on α-cristobalite SiO₂(101) with 4.9 single silanols per nm², at a grafted M–OH: Sn(NMe₂)₄ binds at O–H and loses NMe₂ as HNMe₂", "what_changes": "the hydroxide or amide that is grafted beneath", "here": "B(OH)₂"}], "method": {"slab": "The slab was cut from the bulk crystal, with two sheets of tetrahedra. Its lowest layers are held at the bulk's places, and their cut bonds are capped with H. Its top was annealed with the learned potential PET-MAD-S 1.6, and r²SCAN+rVV10 then chose among several forms. The cell has r²SCAN+rVV10's own lattice constants. For this record DFT relaxed all but the 40 held atoms of the slab's 116 (BSi₃₂H₁₇O₆₆), in a periodic cell of 12.86 by 12.86 Å at 99° (1.63 nm²) that is 27.5 Å high. Any DFT that went into making the slab beforehand, as for its lattice constants, was done in our DFT code, another plane-wave PAW code.", "dft": "Plane-wave PAW DFT in VASP 6.6.1, with a cutoff of 500 eV, the Γ point alone, Gaussian smearing of 0.01 eV and a dipole correction. Each gas is one molecule in a box, at the same cutoff. The PAW datasets are VASP's B_GW, C_GW_new, H_GW, N_GW_new, O_GW_new, Si and Sn_d, whose projectors are applied in real space on slabs. Structures were converged on r²SCAN+rVV10's own forces, to 0.03 eV/Å unless a doubt says otherwise, by our optimiser, in which a learned potential only chooses the next point. Each energy is then a single point from a fresh start, with its total moment held at a whole number. Where a closed shell on a slab had orbitals that polarise easily, or a narrow gap, a start with opposed moments was tried too, and a triplet if that won, if the gap was narrow or, in r²SCAN+rVV10, if one atom had filled and empty levels close together. A molecule with a small gap was tried at other total moments. Other methods began from r²SCAN+rVV10's moments, and on a slab kept an open shell's total. The lowest state is given, and that search can miss a lower one. The values in HSE06-D3(BJ), rev-vdW-DF2 and RPBE are such single points on r²SCAN+rVV10's structures, and not those methods' own minima or saddles. RPBE has no dispersion term, so can put a state that dispersion binds, as it does a large adsorbed molecule, far too high. Short launches in RPBE start each run, seed its spins, and print the charges of r²SCAN+rVV10's orbitals, which they then hold still. Their energies and forces, of which VASP can warn, aren't used.", "search": "Paths were searched with the potential PET-MAD (PET-MAD-S 1.6, learned from r²SCAN without spin), with D3(BJ) added. From 6 choices of reacting atoms it relaxed 224 poses with the bonds half made, tried to climb from 32 of them to saddles, and drove the bonds from 20 other starts, and found 39 paths, repeats included. The choices were of these sorts: at an OH bonded to one B, with that group's own hydrogen; at an OH bonded to one B, with the proton of a neighbour, an OH bonded to one B. A second learned potential made 191 further searches for saddles and relaxed 200 poses of the adsorbed gas. The path that is given began as the second potential's proposal. 7 of the lowest paths were then tried in DFT. The record gives one that runs downhill from the gas if there is one, and otherwise the lowest, preferring those without side reactions. Each saddle has a negative curvature in DFT, and was followed down on both sides. A lower path, or another reaction altogether, may exist. Any barrier between the gas and the path's start wasn't searched for in DFT.", "clusters": "A value “on a cluster” is the slab's in HSE06-D3(BJ), plus the named method's less HSE06-D3(BJ)'s on C8H27BN4O3Sn, which is cut from each structure around the reacting atoms, with H on its 1 cut bonds. A gas is its own cluster. Those runs are PySCF's, all-electron and scalar-relativistic (X2C), with density fitting and no counterpoise correction. The functionals are in x2c-TZVPPall with added diffuse functions, and the VV10 and rVV10 terms are evaluated on densities that were converged without them. Whatever the cluster leaves out, such as most of a molecule's binding by dispersion, stays the hybrid's. As a test of the cut, the change from r²SCAN+rVV10 to HSE06-D3(BJ) in the barrier differs by 0.00 eV between cluster and slab, or 1% of that value. In six other cases, ωB97M-V's values on a cluster lay a mean 0.07 eV (6%) from its values on the whole slab in our DFT code, mostly binding more, and 0.19 eV (25%) for one adsorption.", "zero_point_terms": "They are harmonic, from the vibrations of 16 atoms at and around the reacting bonds, with all the others held. Each is for r²SCAN+rVV10's own states, and needn't suit a method whose value is between others. None is given for a value whose free molecule isn't wholly among those atoms. DFT's are from central differences of 0.03 Å, which soften the turning of an X–H, so that a free H₂'s or HF's reads up to about 200i cm⁻¹. "}, "known_errors": ["This sort of step missed our check against measurements. Against 4 measured apparent activation energies, of silanes with silica's OH and of water with Al–CH₃, with zero-point terms added, r²SCAN+rVV10 was off by 0.27 eV on average (31% of their mean size), and too low in 2. On the same structures the error was 0.26 eV (30%) in HSE06-D3(BJ), 0.28 eV (33%) in rev-vdW-DF2, 0.48 eV (56%) in RPBE. Of 5 differences over 0.3 eV between those cases, r²SCAN+rVV10 had the right sign in 3, and was off by 0.45 eV (55%) on average. One reference was measured in supercritical CO₂, and one is our slope through two measured rates. No barrier of a metal precursor, or on a nitride, was checked. As a rough test of energies, one molecule's ligand exchanges in r²SCAN+rVV10 released this share of a whole cycle's measured heat, which includes the film's condensation: 72% for Al₂O₃. These checks, and any counts of repeated searches, are from calculations in our DFT code, another code. On our DFT code's structures for 81 cases, VASP's barriers and energies differed from that code's by a mean 0.016 eV in r²SCAN+rVV10 (1.4% of their mean size), by 0.009 eV or less in HSE06-D3(BJ) and RPBE (under 1%), and by 0.031 eV in rev-vdW-DF2 (3%). In the 38 quickest of 64 cases that were repeated whole, r²SCAN+rVV10's values differed by a median 0.013 eV (1%). But three of those searches ended with another path or site, and had values up to fourfold, or 1.5 eV, apart.", "In 97 random steps of this kind, searched with one potential, a second search with twice the tries found a path more than 0.1 eV lower, or one with no barrier, in 16, where barriers averaged 0.9 eV. Three slower ones hadn't ended, and neither search can find a mechanism that wasn't among its routes.", "In our DFT code, a finer k-mesh moved barriers and reaction energies by under 0.01 eV on average (under 1%), and by 0.17 eV at most.", "Energies are electronic ones, extrapolated to no smearing, with no zero-point, thermal or entropy terms and no spin–orbit coupling. They hold for this slab and coverage, and the slab's size wasn't varied for this case."], "doubts": ["Some of these results are doubtful; see the notes after them."], "reacting_bonds": {"site_and_mechanism": "at an OH bonded to one B, with that group's own hydrogen", "bonds_to_form": ["H114–N128", "Sn117–O112"], "bonds_to_break": ["O112–H114"], "bonds_free_to_break_or_stay": ["Sn117–N128"]}, "outcome": "One saddle was found on the path. The path's largest rise is from the path's end to the products apart.", "values": [{"quantity": "barrier", "definition": "The energy of the saddle less that of the adsorbed complex. The path itself starts 0.17 eV above the latter, and no barrier between those two was calculated.", "eV": {"r²SCAN+rVV10": 0.38, "HSE06-D3(BJ)": 0.42, "rev-vdW-DF2": 0.32, "RPBE": 0.22, "ωB97M-V on a cluster": 0.52}, "agreement": "The slab's 3 methods with dispersion span 0.10 eV, or 26% of r²SCAN+rVV10's value.", "zero_point_term_to_add_eV": {"r²SCAN+rVV10": -0.09}}, {"quantity": "saddle's energy from the gas", "definition": "The energy of the saddle less that of the reactants apart. It's negative where the saddle lies below the gas's level.", "eV": {"r²SCAN+rVV10": -1.17, "HSE06-D3(BJ)": -1.04, "rev-vdW-DF2": -1.14, "RPBE": 0.29, "ωB97M-V on a cluster": -1.06}, "agreement": "The slab's 3 methods with dispersion agree on the sign, and span 0.13 eV, or 11% of r²SCAN+rVV10's value. RPBE, without dispersion, has the opposite sign to r²SCAN+rVV10."}, {"quantity": "reverse barrier", "definition": "The energy of the saddle less that of the path's end.", "eV": {"r²SCAN+rVV10": 1.11, "HSE06-D3(BJ)": 1.12, "rev-vdW-DF2": 1.01, "RPBE": 0.77, "ωB97M-V on a cluster": 1.25}, "agreement": "The slab's 3 methods with dispersion span 0.11 eV, or 10% of r²SCAN+rVV10's value.", "zero_point_term_to_add_eV": {"r²SCAN+rVV10": -0.15}}, {"quantity": "largest rise", "definition": "Each method's own largest rise from one state to a later one, between the reactants and the products, among the states that it calculated. In r²SCAN+rVV10 it's from the path's end to the products apart.", "eV": {"r²SCAN+rVV10": 1.59, "HSE06-D3(BJ)": 1.46, "rev-vdW-DF2": 1.44, "RPBE": 0.38, "ωB97M-V on a cluster": 1.57}, "agreement": "The slab's 3 methods with dispersion span 0.15 eV, or 9% of r²SCAN+rVV10's value.", "zero_point_term_to_add_eV": {"r²SCAN+rVV10": -0.1}}, {"quantity": "adsorption energy", "definition": "The energy of the adsorbed complex less that of the reactants apart. It's negative where the gas binds, before it reacts. Only places near the reacting sites were searched.", "eV": {"r²SCAN+rVV10": -1.56, "HSE06-D3(BJ)": -1.45, "rev-vdW-DF2": -1.46, "RPBE": 0.07, "ωB97M-V on a cluster": -1.58}, "agreement": "The slab's 3 methods with dispersion agree on the sign, and span 0.11 eV, or 7% of r²SCAN+rVV10's value. RPBE, without dispersion, has the opposite sign to r²SCAN+rVV10."}, {"quantity": "reaction energy", "definition": "The energy of the products apart less that of the reactants apart. It's negative where the step releases energy. The surface after was relaxed from this path's end, and may not be in its lowest form.", "eV": {"r²SCAN+rVV10": -0.69, "HSE06-D3(BJ)": -0.7, "rev-vdW-DF2": -0.71, "RPBE": -0.1, "ωB97M-V on a cluster": -0.74}, "agreement": "The slab's 3 methods with dispersion agree on the sign, and span 0.02 eV, or 3% of r²SCAN+rVV10's value. RPBE, without dispersion, has the same sign as r²SCAN+rVV10."}, {"quantity": "reaction energy to the lowest product found", "definition": "The same equation's energy, to the lowest product of a separate search over sites and conformers, which a learned potential proposed and DFT relaxed. No path to that product was calculated. This case's series take this value. Its route or site, before it relaxed: at an OH bonded to one B, with that group's own hydrogen. In it O112 is bonded to B111 and Sn117; Sn117 is bonded to N137, O112, N146 and N128.", "eV": {"r²SCAN+rVV10": -1.13, "HSE06-D3(BJ)": -1.16, "rev-vdW-DF2": -1.1, "RPBE": -0.55}, "agreement": "The slab's 3 methods with dispersion agree on the sign, and span 0.06 eV, or 5% of r²SCAN+rVV10's value. RPBE, without dispersion, has the same sign as r²SCAN+rVV10."}, {"quantity": "reaction energy before anything leaves", "definition": "The energy of the path's end less that of the reactants apart.", "eV": {"r²SCAN+rVV10": -2.28, "HSE06-D3(BJ)": -2.16, "rev-vdW-DF2": -2.15, "RPBE": -0.48, "ωB97M-V on a cluster": -2.31}, "agreement": "The slab's 3 methods with dispersion agree on the sign, and span 0.13 eV, or 6% of r²SCAN+rVV10's value. RPBE, without dispersion, has the same sign as r²SCAN+rVV10."}, {"quantity": "desorption energy of what leaves", "definition": "The energy of the products apart less that of the path's end. It includes the surface's relaxation afterwards, and no barrier to it was searched for.", "eV": {"r²SCAN+rVV10": 1.59, "HSE06-D3(BJ)": 1.46, "rev-vdW-DF2": 1.44, "RPBE": 0.38, "ωB97M-V on a cluster": 1.57}, "agreement": "The slab's 3 methods with dispersion agree on the sign, and span 0.15 eV, or 9% of r²SCAN+rVV10's value. RPBE, without dispersion, has the same sign as r²SCAN+rVV10.", "zero_point_term_to_add_eV": {"r²SCAN+rVV10": -0.1}}], "rate_constants": {"about": "log₁₀ of rates in s⁻¹ over one saddle at one site, by harmonic transition-state theory. Each takes its method's energies, and r²SCAN+rVV10's quantum vibrations of the atoms that the zero-point terms cover, with those under 50 cm⁻¹ raised to that. The spread is that of the methods with dispersion. It isn't the whole error, since tunnelling, other paths, anharmonic motion and the other atoms' entropy are left out. None is given where a barrier is too low for the theory, or from a molecule that the method binds by under 3kT. They haven't been checked against measurements, and aren't rates of growth or etching.", "tables": [{"of": "From the adsorbed complex over the saddle. The molecule can desorb instead, so this doesn't rank gases by how readily they react. The products lie above this saddle, so the whole step can be far slower.", "rates": [{"celsius": 100, "log10_per_second": {"r²SCAN+rVV10": 8.1, "HSE06-D3(BJ)": 7.6, "rev-vdW-DF2": 8.9, "RPBE": null, "ωB97M-V on a cluster": 6.1}, "spread_in_decades": 2.8}, {"celsius": 200, "log10_per_second": {"r²SCAN+rVV10": 8.9, "HSE06-D3(BJ)": 8.5, "rev-vdW-DF2": 9.6, "RPBE": null, "ωB97M-V on a cluster": 7.4}, "spread_in_decades": 2.2}, {"celsius": 300, "log10_per_second": {"r²SCAN+rVV10": 9.5, "HSE06-D3(BJ)": 9.2, "rev-vdW-DF2": 10.0, "RPBE": null, "ωB97M-V on a cluster": 8.2}, "spread_in_decades": 1.8}, {"celsius": 400, "log10_per_second": {"r²SCAN+rVV10": 9.9, "HSE06-D3(BJ)": 9.6, "rev-vdW-DF2": 10.3, "RPBE": null, "ωB97M-V on a cluster": 8.8}, "spread_in_decades": 1.5}]}, {"of": "Backwards from the path's end over the saddle. The molecule can desorb instead, so this doesn't rank gases by how readily they react.", "rates": [{"celsius": 100, "log10_per_second": {"r²SCAN+rVV10": -0.7, "HSE06-D3(BJ)": -0.9, "rev-vdW-DF2": 0.6, "RPBE": 3.8, "ωB97M-V on a cluster": -2.6}, "spread_in_decades": 3.2}, {"celsius": 200, "log10_per_second": {"r²SCAN+rVV10": 2.1, "HSE06-D3(BJ)": 1.9, "rev-vdW-DF2": 3.1, "RPBE": 5.7, "ωB97M-V on a cluster": 0.6}, "spread_in_decades": 2.5}, {"celsius": 300, "log10_per_second": {"r²SCAN+rVV10": 3.9, "HSE06-D3(BJ)": 3.8, "rev-vdW-DF2": 4.8, "RPBE": 6.8, "ωB97M-V on a cluster": 2.7}, "spread_in_decades": 2.1}, {"celsius": 400, "log10_per_second": {"r²SCAN+rVV10": 5.2, "HSE06-D3(BJ)": 5.1, "rev-vdW-DF2": 5.9, "RPBE": 7.7, "ωB97M-V on a cluster": 4.1}, "spread_in_decades": 1.8}]}]}, "notes": ["HSE06-D3(BJ)'s exact exchange is on VASP's coarser grid (PRECFOCK = Fast). "], "states": {"about": "All of these are r²SCAN+rVV10's, unless a key names another method. An atom's number is its place in the cell, and a bonded neighbour is any atom within about 1.3 times the sum of the covalent radii, which at a saddle can be a mere contact. Energies count from the surface before the step, with any arriving gas far away. An imaginary wavenumber is from DFT's curvature along a direction that the optimiser's model gave, so its size is roughly a lower limit. Stiff vibrations are the harmonic ones above 1300 cm⁻¹, of the atoms around the reacting bonds alone. A slab's gap and edges are those of the whole thin slab at its k-points, surface states and underside included, so they aren't the material's own. Where a molecule has no bound empty level, its LUMO is a state of its box. The dipole is the whole cell's, and is positive where its positive end is on top. Bader's charges are from VASP's smooth valence density, in basins that critic2 found, and in tests lay up to 0.23 e from those of our DFT code (about 6% of Si's, and 10% of H's). ", "in_order": [{"state": "the surface before the step", "is": "a minimum", "lengths_Å": {"O112–H114": 0.96}, "stiff_vibrations_per_cm": [1346, 3807], "bonded_neighbours_Å": {"O112": "H114 0.96, B111 1.37", "H114": "O112 0.96"}, "bader_charges_e": {"O112": -1.44, "H114": 0.67}, "gap_eV": {"r²SCAN+rVV10": 6.63, "HSE06-D3(BJ)": 7.7}, "band_edges_from_the_vacuum_eV": {"r²SCAN+rVV10": {"highest_filled": -8.05, "lowest_empty": -1.42}, "HSE06-D3(BJ)": {"highest_filled": -8.98, "lowest_empty": -1.28}}, "dipole_e_Å": 0.03}, {"state": "the arriving gas", "is": "a molecule of SnC₈H₂₄N₄", "lengths_Å": {"Sn117–N128": 2.04}, "bonded_neighbours_Å": {"Sn117": "N119 2.04, N146 2.04, N128 2.04, N137 2.04", "N128": "C129 1.45, C127 1.45, Sn117 2.04"}, "bader_charges_e": {"Sn117": 2.08, "N128": -1.27}, "homo_lumo_gap_eV": {"r²SCAN+rVV10": 3.87, "HSE06-D3(BJ)": 4.81}}, {"state": "the adsorbed complex", "is": "a minimum off the path, the lowest that was found with the gas whole, which may lie at another site", "energy_eV": -1.56, "lengths_Å": {"Sn117–N128": 2.06, "N146–B111": 1.62, "Sn117–O115": 2.37}, "bonded_neighbours_Å": {"B111": "O98 1.42, O112 1.45, O115 1.48, N146 1.62", "O115": "H116 0.97, B111 1.48, Sn117 2.37", "Sn117": "N119 2.03, N137 2.06, N128 2.06, N146 2.20, O115 2.37", "N128": "C127 1.46, C129 1.46, Sn117 2.06", "N146": "C145 1.47, C147 1.48, B111 1.62, Sn117 2.20"}, "bader_charges_e": {"B111": 2.38, "O115": -1.44, "Sn117": 2.13, "N128": -1.26, "N146": -1.39, "sum over the atoms from the gas": 0.11}, "gap_eV": {"r²SCAN+rVV10": 3.63, "HSE06-D3(BJ)": 4.68}, "dipole_e_Å": 0.57, "other_bonds_since_the_reactants": "B111–N146 and O115–Sn117 formed"}, {"state": "the path's start", "is": "a minimum", "energy_eV": -1.38, "lengths_Å": {"H114–N128": 2.54, "Sn117–O112": 2.72, "O112–H114": 0.97, "Sn117–N128": 2.04}, "other_bonds_since_the_reactants": "B111–N119 formed"}, {"state": "the saddle", "is": "a saddle", "energy_eV": -1.17, "lengths_Å": {"H114–N128": 1.36, "Sn117–O112": 2.32, "O112–H114": 1.18, "Sn117–N128": 2.15}, "angles_deg": {"O112–H114–N128": 145, "Sn117–N128–H114": 77, "H114–O112–Sn117": 72, "N128–Sn117–O112": 65}, "imaginary_wavenumber_per_cm": 941, "bonded_neighbours_Å": {"O112": "H114 1.18, B111 1.46, Sn117 2.32", "H114": "O112 1.18", "Sn117": "N146 2.02, N137 2.04, N128 2.15, N119 2.19, O112 2.32", "N128": "C127 1.46, C129 1.47, Sn117 2.15"}, "bader_charges_e": {"O112": -1.43, "H114": 0.58, "Sn117": 2.12, "N128": -1.24}, "gap_eV": {"r²SCAN+rVV10": 3.5, "HSE06-D3(BJ)": 4.55}, "dipole_e_Å": 0.9, "other_bonds_since_the_reactants": "B111–N119 formed"}, {"state": "the path's end", "is": "a minimum", "energy_eV": -2.28, "lengths_Å": {"H114–N128": 1.03, "Sn117–O112": 2.02, "O112–H114": 2.89, "Sn117–N128": 2.3}, "bonded_neighbours_Å": {"O112": "B111 1.46, Sn117 2.02", "H114": "N128 1.03", "Sn117": "N146 2.01, N137 2.04, N119 2.30, N128 2.30, O112 2.02", "N128": "H114 1.03, C127 1.47, C129 1.48, Sn117 2.30"}, "bader_charges_e": {"O112": -1.39, "H114": 0.49, "Sn117": 2.19, "N128": -1.21}, "gap_eV": {"r²SCAN+rVV10": 3.83, "HSE06-D3(BJ)": 4.89}, "dipole_e_Å": 0.81, "other_bonds_since_the_reactants": "B111–N119 formed"}, {"state": "the surface after the step", "is": "a minimum", "lengths_Å": {"Sn117–O112": 1.98}, "bonded_neighbours_Å": {"O112": "B111 1.46, Sn117 1.98", "Sn117": "O112 1.98, N146 2.00, N137 2.01, N119 2.15"}, "bader_charges_e": {"O112": -1.38, "Sn117": 2.1}, "gap_eV": {"r²SCAN+rVV10": 3.55, "HSE06-D3(BJ)": 4.63}, "band_edges_from_the_vacuum_eV": {"r²SCAN+rVV10": {"highest_filled": -5.32, "lowest_empty": -1.76}, "HSE06-D3(BJ)": {"highest_filled": -6.01, "lowest_empty": -1.38}}, "dipole_e_Å": 1.03, "other_bonds_since_the_reactants": "B111–N119 formed"}, {"state": "the leaving gas", "is": "a molecule of C₂H₇N", "lengths_Å": {"H114–N128": 1.01}, "bonded_neighbours_Å": {"H114": "N128 1.01", "N128": "H114 1.01, C129 1.45, C127 1.45"}, "bader_charges_e": {"H114": 0.39, "N128": -1.14}, "homo_lumo_gap_eV": {"r²SCAN+rVV10": 5.13, "HSE06-D3(BJ)": 5.61}}]}, "structures": {"about": "Positions in Å of the reacting groups and the atoms that hold them, with the vacuum along +z. The slab is periodic in its plane, so two bonded atoms may be printed a cell apart. The minima and saddles are r²SCAN+rVV10's.", "the path's start": "B111 1.77 11.25 14.95; O112 2.20 12.59 15.40; H114 3.17 12.63 15.44; Sn117 1.89 11.43 17.84; C118 -0.53 11.62 16.02; N119 0.72 10.83 16.10; C120 0.38 9.39 16.07; H121 -1.15 11.46 16.91; H122 -1.08 11.32 15.13; H123 -0.29 12.68 15.95; H124 1.29 8.79 16.19; H125 -0.09 9.15 15.11; H126 -0.32 9.15 16.88; C127 4.76 10.37 17.52; N128 3.91 11.55 17.61; C129 4.53 12.61 18.39; H130 4.28 9.59 16.93; H131 5.04 9.96 18.51; H132 5.69 10.64 17.01; H133 5.47 12.91 17.91; H134 3.88 13.49 18.42; H135 4.76 12.32 19.43; C136 -0.04 9.98 19.66; N137 1.34 10.04 19.23; C138 2.01 8.76 19.34; H139 -0.09 9.73 20.73; H140 -0.53 10.95 19.52; H141 -0.63 9.22 19.12; H142 2.02 8.42 20.39; H143 3.05 8.83 19.01; H144 1.52 7.97 18.75; C145 1.03 14.37 17.88; N146 1.04 13.10 18.59; C147 1.17 13.30 20.03; H148 0.98 14.23 16.80; H149 1.92 14.99 18.10; H150 0.15 14.96 18.19; H151 1.25 12.34 20.55; H152 0.29 13.83 20.41; H153 2.06 13.91 20.29", "the saddle": "B111 1.69 11.28 15.00; O112 2.00 12.62 15.49; H114 3.04 12.66 16.05; Sn117 1.66 11.89 17.67; C118 -0.74 11.31 15.87; N119 0.61 10.75 16.12; C120 0.52 9.29 16.26; H121 -1.38 11.19 16.74; H122 -1.20 10.79 15.02; H123 -0.67 12.37 15.61; H124 1.48 8.88 16.56; H125 0.23 8.85 15.29; H126 -0.24 9.02 17.00; C127 4.84 11.76 17.45; N128 3.65 12.58 17.26; C129 3.86 13.94 17.75; H130 4.68 10.76 17.03; H131 5.11 11.67 18.51; H132 5.68 12.21 16.91; H133 4.72 14.39 17.24; H134 2.98 14.56 17.54; H135 4.05 13.97 18.83; C136 0.46 10.18 19.80; N137 1.74 10.60 19.25; C138 2.74 9.56 19.36; H139 0.55 10.01 20.88; H140 -0.30 10.94 19.64; H141 0.10 9.23 19.35; H142 2.92 9.32 20.42; H143 3.69 9.88 18.94; H144 2.44 8.62 18.87; C145 0.02 14.46 17.54; N146 0.46 13.35 18.37; C147 0.58 13.72 19.77; H148 0.03 14.20 16.49; H149 0.66 15.35 17.67; H150 -1.00 14.75 17.82; H151 0.97 12.90 20.36; H152 -0.40 14.00 20.17; H153 1.24 14.59 19.91", "the path's end": "B111 1.80 11.34 14.97; O112 2.27 12.72 15.07; H114 5.08 12.98 15.69; Sn117 2.75 12.60 17.03; C118 -0.24 11.75 16.43; N119 1.10 11.14 16.40; C120 1.01 9.75 16.88; H121 -0.59 11.85 17.46; H122 -0.95 11.14 15.87; H123 -0.21 12.74 15.97; H124 2.01 9.32 16.93; H125 0.40 9.15 16.19; H126 0.55 9.71 17.87; C127 5.64 13.97 17.42; N128 4.67 13.67 16.35; C129 4.35 14.88 15.56; H130 5.86 13.07 17.99; H131 5.21 14.71 18.10; H132 6.57 14.38 16.99; H133 5.27 15.36 15.22; H134 3.75 14.59 14.70; H135 3.79 15.58 16.18; C136 3.14 10.82 19.39; N137 3.85 11.43 18.28; C138 4.86 10.54 17.73; H139 3.83 10.70 20.25; H140 2.31 11.45 19.72; H141 2.74 9.82 19.16; H142 5.62 10.32 18.50; H143 5.37 10.99 16.87; H144 4.45 9.57 17.38; C145 1.00 15.02 17.64; N146 1.89 14.01 18.18; C147 2.54 14.44 19.40; H148 0.59 14.72 16.67; H149 1.51 15.98 17.48; H150 0.16 15.20 18.32; H151 3.26 13.69 19.75; H152 1.80 14.59 20.20; H153 3.08 15.39 19.27"}, "notes_on_the_results": {"doubts": ["Another proposed path, which might be lower, came to nothing in DFT. The path has a hump, at which no saddle was found."]}, "run_times": ["search for the lowest product with the learned potential PET-MAD and D3(BJ), 4 runs (116 to 153 atoms): 471 to 561 s each on 16 vCPUs (AMD EPYC, Intel Xeon).", "first guesses at the step's saddles with the learned potential PET-MAD and D3(BJ), 4 runs (116 to 153 atoms): 339 to 1,067 s each on 16 vCPUs (AMD EPYC).", "relaxations with a learned potential, and not DFT, 5 runs (114 to 153 atoms): 32 to 79 s each on one shared H100.", "checks of the proposed structures with the learned potential PET-MAD and D3(BJ), 5 runs (116 to 153 atoms): 45 to 312 s each on 8 vCPUs (AMD EPYC, Intel Xeon).", "search for the step's paths with the learned potential PET-MAD and D3(BJ) (153 atoms): 7,384 s on 16 vCPUs (AMD EPYC).", "searches for saddles and their ends with a learned potential, and not DFT, 3 runs (153 atoms): 31 to 398 s each on one shared H100.", "single points of a molecule or a capped cluster in HSE06-D3(BJ), ωB97M-V, r²SCAN+rVV10, in a triple-zeta basis, in PySCF, 2 runs (7 to 10 atoms): 35 to 45 s each on 8 vCPUs (AMD EPYC).", "single points of a molecule or a capped cluster in HSE06-D3(BJ), ωB97M-V, r²SCAN+rVV10, in a triple-zeta basis, in PySCF, 5 runs (34 to 44 atoms): 302 to 559 s each on 16 vCPUs (AMD EPYC, Intel Xeon)."]}